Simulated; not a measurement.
{"formula": "ZnMnSiO5", "space_group": "P-1", "property": "electric field gradients and quadrupole couplings", "method": {"name": "r²SCAN+U (U = 1.7 eV on Mn)", "program": "dft", "known_error": "In our tests on 74 crystals, none a known magnet or with a U, 83 quadrupole couplings lay typically 10% from the measured ones, but small ones can be far off, and in four salts with nearly degenerate d orbitals Fe's Mössbauer splittings were mostly 1.6 to 3 times too large."}, "notes": ["The gradients are for atoms at rest. Vzz is the tensor's principal value of largest size. A coupling is the size of eQVzz/h, for the isotope's tabulated quadrupole moment Q (Stone, IAEA, INDC(NDS)-0833, 2021). A site's number counts its element's sites in the structure's order.", "The gradients are those of the magnetic state, whose order, uneven filling of the orbitals or slight distortion can give a site a gradient or an asymmetry that the structure's symmetry forbids. Where it makes a site's atoms differ, the largest is given. An NQR line leaves out the hyperfine field of that order, which would split it.", "The remaining notes are on the crystal's structure and ground state.", "In our tests on oxides, the gap in r²SCAN with a U missed measured ones by 0.5 eV on average, and was about as often too wide as too narrow.", "r²SCAN+U can choose the wrong magnetic order, or give one to a crystal that really has none."], "caution": "Some of these results are doubtful; see the notes after them.", "structure": {"cell": {"a": 5.119, "b": 5.305, "c": 6.939, "alpha": 106.25, "beta": 106.08, "gamma": 102.44}, "sites": [["Zn", "2i", 0.2966, 0.6704, 0.2685], ["Mn", "1a", 0, 0, 0], ["Mn", "1b", 0, 0, 0.5], ["Si", "2i", 0.3161, 0.6623, 0.7622], ["O", "2i", 0.1167, 0.9537, 0.2636], ["O", "2i", 0.0669, 0.6583, 0.8691], ["O", "2i", 0.2504, 0.7984, 0.5773], ["O", "2i", 0.3153, 0.3434, 0.6496], ["O", "2i", 0.3719, 0.2036, 0.0523]], "relaxed_in": "r²SCAN+U (U = 1.7 eV on Mn)", "starting_structure": "a calculated one from the Alexandria database"}, "values": {"sites": {"Zn": {"Vzz_1e21_V_per_m2": -8.4, "asymmetry": 0.9, "isotope": "67Zn", "quadrupole_coupling_size_MHz": 24.8, "highest_NQR_line_MHz": 6.66}, "Mn1": {"Vzz_1e21_V_per_m2": 5.78, "asymmetry": 0.17, "Vzz_axis": "towards a neighbouring O", "isotope": "55Mn", "quadrupole_coupling_size_MHz": 46.1, "highest_NQR_line_MHz": 13.7}, "Mn2": {"Vzz_1e21_V_per_m2": -5.11, "asymmetry": 0.09, "Vzz_axis": "towards a neighbouring O", "isotope": "55Mn", "quadrupole_coupling_size_MHz": 40.8, "highest_NQR_line_MHz": 12.2}, "Si": {"Vzz_1e21_V_per_m2": -1.92, "asymmetry": 0.45}, "O1": {"Vzz_1e21_V_per_m2": -9.73, "asymmetry": 0.68, "isotope": "17O", "quadrupole_coupling_size_MHz": 6.02, "highest_NQR_line_MHz": 1.68}, "O2": {"Vzz_1e21_V_per_m2": -6.76, "asymmetry": 0.63, "isotope": "17O", "quadrupole_coupling_size_MHz": 4.18, "highest_NQR_line_MHz": 1.18}, "O3": {"Vzz_1e21_V_per_m2": 7.27, "asymmetry": 0.86, "isotope": "17O", "quadrupole_coupling_size_MHz": 4.5, "highest_NQR_line_MHz": 1.22}, "O4": {"Vzz_1e21_V_per_m2": -9.48, "asymmetry": 0.35, "isotope": "17O", "quadrupole_coupling_size_MHz": 5.87, "highest_NQR_line_MHz": 1.72}, "O5": {"Vzz_1e21_V_per_m2": 8.08, "asymmetry": 0.16, "isotope": "17O", "quadrupole_coupling_size_MHz": 5.0, "highest_NQR_line_MHz": 1.49}}}, "ground_state": {"method": "r²SCAN+U", "program": "dft", "energy_above_hull_meV_per_atom": 76, "magnetic_order": "antiferromagnetic"}, "notes_on_the_results": {"notes": ["By Löwdin's projections, Mn1's d orbitals hold 4.91 electrons, and dxy + dx²−y² − (dxz + dyz)/2 − dz² is +0.07, with z along the axis of Vzz; Mn2's d orbitals hold 4.91 electrons, and dxy + dx²−y² − (dxz + dyz)/2 − dz² is −0.09, with z along the axis of Vzz. These counts move charge from anions to cations, so they compare only between sites with like neighbours, and to about 0.03 electron. A positive imbalance makes Vzz more positive, but uneven p orbitals, which aren't counted, often outweigh it.", "Where the asymmetry is near 1, Vzz's sign and axis say little.", "The remaining notes are on the crystal's structure and ground state.", "The crystal's relaxation moved far from the starting structure."]}, "run_times": {"this_property": ["r²SCAN+U single point with electric field gradients (32 atoms, 140 k-points, spin-polarised): 61 s on 16 vCPUs (AMD EPYC).", "r²SCAN+U single point (32 atoms, 140 k-points, spin-polarised): 99 s on 16 vCPUs (AMD EPYC).", "Together these used 43 vCPU-minutes."]}}